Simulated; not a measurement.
{"formula": "In3SbTe2", "space_group": "Immm", "property": "phonon-limited electrical resistivity", "method": {"name": "Harmonic phonons and their coupling to the electrons by linear response in PBEsol, with spin–orbit coupling, and then the Boltzmann equation, whose result our own script scales to the converged plasma energy", "program": "dft", "known_error": "In our tests on 16 heavy metals it gave 0.6 to 1.3 times the measured resistivities, and typically 0.85 times."}, "notes": ["The mesh of phonons stands for a supercell 13 Å wide. The electrons' smearing of 0.4 eV, with which the phonons were calculated, can hide a weak charge-density wave. For the sums over the Fermi surface, the phonons and their coupling were interpolated onto a much denser mesh.", "The resistivity that is given without an axis is the inverse of the conductivity's mean over directions, the mean free path is a mean too, and the plasma energy a root mean square.", "In our tests on 19 superconductors, which were without spin–orbit coupling, λ in PBEsol missed the value inferred from experiment by a factor of 1.4 on average.", "It's in PBEsol since we don't run r²SCAN's linear response with spin–orbit coupling."], "caution": "Some of these results are doubtful; see the notes after them.", "values": {"resistivity_300K_microohm_cm": 16, "resistivity_by_axis_300K_microohm_cm": {"a": 16, "b": 14, "c": 18}, "resistivity_rise_300K_percent_per_K": 0.34, "resistivity_77K_microohm_cm": 3.3, "resistivity_of_8nm_wire_along_best_of_three_axes_300K_microohm_cm": 25, "current_weighted_mean_free_path_300K_nm": 11, "drude_lifetime_300K_fs": 9.1, "electronic_thermal_conductivity_by_wiedemann_franz_300K_W_per_m_K": 47, "plasma_energy_eV": 5.9, "plasma_energy_by_axis_eV": {"a": 5.8, "b": 6.2, "c": 5.5}, "root_mean_square_fermi_speed_1e6_m_per_s": 1.12, "states_of_both_spins_at_fermi_level_per_eV_per_atom": 0.3, "electron_phonon_coupling_lambda": 0.41, "transport_electron_phonon_coupling": 0.45, "phonon_energy_below_which_half_of_the_transport_coupling_lies_meV": 11, "phonon_energy_below_which_half_of_the_resistivity_at_77K_lies_meV": 10}, "structure": {"cell": {"a": 4.344, "b": 6.1, "c": 13.062}, "sites": [["In", "2a", 0, 0, 0], ["In", "4i", 0, 0, 0.3413], ["Sb", "2d", 0.5, 0, 0.5], ["Te", "4j", 0.5, 0, 0.1718]], "relaxed_in": "r²SCAN+rVV10", "starting_structure": "a calculated one from the Materials Project"}, "ground_state": {"method": "r²SCAN+rVV10", "program": "dft", "energy_above_hull_meV_per_atom": 43, "magnetic_order": "none"}, "notes_on_the_results": {"notes": ["The values aren't for the structure given, but for the one to which it relaxes again in PBEsol without dispersion forces or spin–orbit coupling, where its volume is 1.2% smaller.", "In μΩ cm, the resistivity is 1207 times the transport coupling, λ_tr, over the square of the plasma energy in eV, times 0.99 for how fully 300 K excites the phonons, and times 1.01 for the rest: the current favours the states that scatter least, and the bands change within kT of the Fermi level. The rise with temperature and the value at 77 K are by Ziman's formula, which at 77 K lay 10 to 80% above the full Boltzmann equation in our tests.", "The wire is a square one along b, the best of three directions at right angles, whose walls scatter every electron diffusely. Wires in other directions may differ: in our two tests on cubic metals, they gave up to 7% more in NiAl, and about twice as much in ReO₃.", "The mean free path isn't scaled to the converged plasma energy, and its convergence with the mesh for the Fermi surface wasn't checked. With an eighth of the points on the mesh for the Fermi surface, the resistivity comes out 3% higher, and changes by up to 4% along single directions, and the wire's differs by 2%. The full mesh's density of states is within 3% of the converged one. The phonons' own mesh wasn't refined. The phonons were calculated directly at none of the wavevectors that would double the primitive cell, so an instability there could be missed.", "The remaining notes are on the crystal's structure and ground state.", "Learned potentials relaxed some other structures of this formula and put them higher, and DFT didn't calculate them, so one may still be lower."]}, "run_times": {"this_property": ["PBEsol single point, 2 runs (6 atoms): 5 s (48 k-points) and 21 s (540 k-points) on 4 vCPUs.", "PBEsol relaxation, 2 runs (6 atoms, 4 steps): 7 s (240 k-points) and 22 s (540 k-points) on 4 vCPUs.", "PBEsol+SOC DFPT electron–phonon coupling with its ground state, Boltzmann resistivity and Eliashberg equations (6 atoms, 243 k-points, 9-point q-mesh, 4,608-point fine k- and q-mesh): 2.7 h on 60 vCPUs (Intel Xeon).", "Together these used 160 vCPU-hours."]}}